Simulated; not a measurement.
{"formula": "KCoF3", "space_group": "Pm-3m", "property": "the optical frequencies, with the atoms that move in each", "method": {"name": "lattice dynamics at Γ, starting from the crystal as relaxed in MS2", "program": "VASP 6.6.1", "run_in": "MS2", "as_run": ["VASP calculated the vibrations at Γ from displacements in MS2, for the relaxed crystal, in its magnetic order and averaged over that order's domains."], "in_general": "The harmonic frequencies at the zone centre of the primitive cell are calculated in the ground state's own method and magnetic order, for a metal or an insulator. They leave out the longitudinal shift, anharmonicity and the rest of the zone, so they can't show that a crystal is stable. Against 15 or more crystals' measurements, r²SCAN's and HSE06's highest frequency was typically 2 or 3% off, more if soft. Our DFT code gives the force constants, or VASP the forces on displaced atoms, from which our own scripts take them. The scripts impose the crystal's symmetry and the acoustic sum rule, and find the modes."}, "notes": ["VASP calculated the vibrations at Γ from displacements in MS2, for the relaxed crystal, in its magnetic order and averaged over that order's domains."], "values": {"lowest_optical_vibration_at_Γ_in_cm⁻¹": 123, "highest_vibration_at_Γ_without_the_longitudinal_shift_in_cm⁻¹": 430}, "structure": {"cell": {"a": 4.063}, "sites": [["K", "1a", 0, 0, 0], ["Co", "1b", 0.5, 0.5, 0.5], ["F", "3c", 0, 0.5, 0.5]], "relaxed_in": "MS2", "starting_structure": "a measured one from the Crystallography Open Database"}, "notes_on_the_results": {"notes": ["Optical vibrations at Γ in cm⁻¹, each with the element that has the largest share of its kinetic energy: 123 (×3, 75% K), 162 (×3, 100% F), 211 (×3, 65% F), 430 (×3, 85% F). In a polar crystal these are the transverse frequencies.", "Each element's frequency in cm⁻¹, if one of its atoms moved in every primitive cell, all in step, with the other atoms held, as a root mean square over sites and directions: K 106, Co 214 and F 267. The root mean square of all the frequencies at Γ, with the three acoustic ones as zero, is 233 cm⁻¹."]}, "run_times": {"this_calculation": ["VASP, MS2 forces in one displaced cell for Γ phonons, 8 runs (10 atoms, 5×5×5 k-mesh, spin-polarised): 5.3 to 10 min each on 16 vCPUs, summing to 66 min."]}}